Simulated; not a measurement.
{"formula": "CaMg3(CO3)4", "space_group": "R32", "property": "electronic permittivity and Born charges", "method": {"name": "HSE06 perturbation theory, with the ions held, on the structure from r²SCAN", "program": "dft", "known_error": "In our tests of HSE06 on 19 crystals without moments, the electronic permittivity was typically 2% from the measured one, and at worst 35% too low."}, "notes": ["The indices and the reflectance, at normal incidence, hold well below the gap and above the vibrations, and the polarisability is by Clausius and Mossotti's relation. A single permittivity is a mean over directions, and the single index and the reflectance follow from the mean electronic permittivity. The principal indices are listed lowest first, and the birefringence is their spread.", "Tensors have x along a and y in the plane of a and b, and a Born tensor is that of the atom at its site's listed position, with a row for each direction of the field. An element's sites are numbered in the structure's order.", "The structure's stability wasn't tested in HSE06.", "The remaining notes are on the crystal's structure and ground state.", "The gap in r²SCAN is typically 20 to 30% too narrow, by our tests."], "values": {"electronic_permittivity": 2.59, "refractive_index": 1.61, "principal_refractive_indices": [1.497, 1.661, 1.661], "birefringence": 0.164, "reflectance_below_the_gap": 0.054, "electronic_polarisability_Å3_per_formula_unit": 16.7, "electronic_permittivity_tensor": [[2.76, 0, 0], [0, 2.76, 0], [0, 0, 2.24]], "born_charges_e": [{"site": "Ca", "mean": 2.41, "tensor": [[2.46, 0, 0], [0, 2.46, 0], [0, 0, 2.33]]}, {"site": "Mg", "mean": 2.29, "tensor": [[2.38, 0, 0], [0, 2.37, -0.02], [0, 0.03, 2.12]]}, {"site": "C1", "mean": 2.25, "tensor": [[3.11, 0, 0], [0, 3.11, 0], [0, 0, 0.53]]}, {"site": "C2", "mean": 2.25, "tensor": [[3.01, 0, 0], [0, 3.15, 0.28], [0, 0.16, 0.6]]}, {"site": "O1", "mean": -1.54, "tensor": [[-2.5, 0, 0], [0, -1.23, -0.09], [0, -0.07, -0.9]]}, {"site": "O2", "mean": -1.52, "tensor": [[-2.53, 0, 0], [0, -1.13, -0.16], [0, -0.1, -0.9]]}, {"site": "O3", "mean": -1.52, "tensor": [[-2.46, 0.07, -0.11], [0.06, -1.16, -0.12], [-0.1, -0.15, -0.93]]}]}, "measured": ["Measured: refractive index 1.615 (huntite, powder, at 589 nm, approximate, orientation unresolved, grains under 2 um, oil immersion)."], "structure": {"cell": {"a": 9.507, "c": 7.773}, "sites": [["Ca", "3a", 0, 0, 0], ["Mg", "9d", 0.5438, 0, 0], ["C", "3b", 0, 0, 0.5], ["C", "9e", 0.4553, 0, 0.5], ["O", "9e", 0.5909, 0, 0.5], ["O", "9e", 0.8649, 0, 0.5], ["O", "18f", 0.0106, 0.2088, 0.1826]], "relaxed_in": "r²SCAN", "starting_structure": "a measured one from the Crystallography Open Database"}, "ground_state": {"method": "r²SCAN", "program": "dft", "energy_above_hull_meV_per_atom": 5, "magnetic_order": "none"}, "run_times": {"this_property": ["HSE06 single point (20 atoms, 3×3×3 k-mesh): 18 s on 16 vCPUs (AMD EPYC).", "HSE06 DFPT permittivity and Born charges with their ground state (20 atoms, 3×3×3 k-mesh): 3.3 min on 16 vCPUs (AMD EPYC).", "Together these used 58 vCPU-minutes."]}}